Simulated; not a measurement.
{"material": "amorphous Zr₆₀Ta₄₀ oxide", "family": "amorphous high-κ oxides", "design": {"base": "Zr", "second": "Ta", "second_percent": 40, "third": null, "third_percent": 0, "fourth": null, "fourth_percent": 0, "nitrogen": 0}, "nominal_atomic_percent": {"O": 68.75, "Ta": 12.5, "Zr": 18.75}, "method": "One cell of this glass, which learned potentials quenched from the melt and DFT then relaxed. One cell's values scatter about the glass's. Springs kept the hot anions from pairing. So fast a quench leaves more disorder than a real glass has, and the composition may really crystallise or unmix. VASP then calculated the cells in r²SCAN+rVV10 at one k-point, without spin. A cell counts as relaxed if no force is over 0.15 eV/Å. A learned potential proposes how the ions follow a strain or a field, and directions in which it slides are pinned. That can leave one cell's modulus a fifth too high. The moduli are Voigt's averages, an upper bound. Neighbours are counted within 1.32 times the cation's usual distance to its three nearest anions, and their means are over the cations. The mean bond length averages each kind of bond's median. The formation energy is from the elements' crystals and molecules, whose runs had their own cutoff and k-meshes, with no correction. The electrons' responses are plain r²SCAN's. The spectrum is of independent electrons on a finer mesh, with the empty bands raised by HSE06's shift. Tauc's line is fitted where α is 30,000 to 200,000 per cm, and no gap is given where it ends well below the cells' lowest transitions. The index is at 633 nm, from ε∞ in a finite field, with that spectrum's dispersion.", "check_against_measurements": {"summary": "Against measurements on dense films and bulk glasses of oxides and oxynitrides, this method's mean error, and its root-mean-square error in a change, were: density 1% low and 5% (45 cases); Young's modulus 18% low and 21% (29 cases); index 1% high and 3% (34 cases); dielectric constant κ 3% low and 37% (76 cases); Tauc gap 13% low and 23% (31 cases, and 1 with no value). Over amorphous materials of all sorts, they were 1% high and 2% for 50 bond lengths, and 1% high and 13% for 53 coordination numbers. No formation energy or thermal conductivity was compared.", "properties": {"density": {"bar": "met", "least_change_taken_as_resolved": "12%"}, "Young's modulus": {"bar": "missed, with an error in a change of 21% (23% among films), against a bar of 11% and 64% for predicting no change", "least_change_taken_as_resolved": "26%"}, "refractive index": {"bar": "missed, with an error in a change of 4.1% among films, against a bar of 3.5% and 19% for predicting no change", "least_change_taken_as_resolved": "7%"}, "dielectric constant κ": {"bar": "missed, with an error in a change of 37% (45% among films), against a bar of 15% and 90% for predicting no change", "least_change_taken_as_resolved": "57%"}, "Tauc gap": {"bar": "missed, with an error in a change of 23%, against a bar of 9% and 39% for predicting no change", "least_change_taken_as_resolved": "26%"}, "mean bond length": {"bar": "missed, with an error in a change of 2.7% among films, against a bar of 2% and 22% for predicting no change", "least_change_taken_as_resolved": "4%"}, "mean coordination number": {"bar": "missed, with an error in a change of 13% (15% among films), against a bar of 10% and 69% for predicting no change", "least_change_taken_as_resolved": "17%"}}}, "known_limit": "In the comparison with measurements, five of nine films with much La or Zr had a calculated κ of 1.6 to 1.8 times the measured one, though two of LaLuO₃ had a third too little. So a rise in κ that comes from adding either may not be real.", "atoms_in_the_cell": {"O": 66, "Ta": 12, "Zr": 18}, "density_g_per_cm3": 6.355, "youngs_modulus_gpa": 117.373, "mean_coordination": 6.133, "mean_bond_length_angstrom": 2.068, "formation_energy_ev_per_atom": -3.38, "bulk_modulus_gpa": 103.697, "shear_modulus_gpa": 44.753, "failures": [], "structure_from_the_learned_potential": {"cubic_cell_side_angstrom": 10.846, "positions_angstrom": {"O": [[4.24, 7.706, 9.476], [0.59, 9.701, 0.599], [8.033, 8.069, 3.16], [9.253, 2.461, 8.69], [0.943, 0.238, 6.412], [8.49, 0.495, 6.832], [8.827, 1.393, 2.703], [10.471, 3.234, 3.883], [3.721, 1.552, 9.64], [10.373, 10.464, 9.224], [2.771, 2.691, 1.099], [4.633, 4.281, 8.447], [6.863, 8.779, 10.295], [4.171, 5.516, 0.242], [4.786, 0.451, 2.352], [1.191, 1.979, 9.178], [10.721, 2.692, 6.581], [3.355, 6.144, 5.623], [3.043, 7.816, 0.857], [9.373, 6.274, 8.321], [4.583, 8.655, 6.813], [2.405, 10.053, 8.629], [4.698, 4.959, 3.252], [8.003, 5.988, 0.973], [8.116, 4.444, 6.608], [0.381, 0.717, 3.761], [2.783, 0.399, 4.809], [4.427, 2.473, 4.043], [6.504, 2.398, 7.954], [0.468, 7.939, 7.434], [8.563, 6.964, 5.678], [2.359, 8.628, 5.696], [10.5, 4.442, 9.778], [5.74, 4.357, 5.905], [8.654, 9.92, 1.086], [8.51, 3.156, 0.764], [2.784, 2.957, 6.485], [5.471, 7.677, 1.719], [10.452, 6.786, 2.101], [6.53, 0.805, 5.026], [4.803, 9.501, 4.17], [10.632, 4.268, 1.543], [1.993, 3.892, 4.226], [5.799, 2.314, 0.309], [0.308, 1.404, 0.753], [9.27, 5.534, 3.836], [7.841, 0.531, 9.816], [6.377, 6.502, 7.779], [7.429, 3.763, 3.529], [7.563, 4.422, 9.24], [0.689, 6.803, 4.56], [8.34, 8.87, 8.155], [10.57, 9.091, 3.02], [2.138, 5.744, 2.168], [3.613, 7.507, 3.393], [2.54, 6.411, 8.114], [6.101, 10.266, 8.071], [2.161, 9.404, 2.843], [4.58, 0.716, 6.472], [10.059, 8.867, 5.422], [6.031, 6.856, 4.848], [3.269, 10.6, 0.537], [0.487, 5.237, 6.724], [9.297, 7.897, 10.616], [2.276, 4.413, 9.788], [1.042, 6.806, 10.61]], "Ta": [[8.944, 3.217, 2.611], [4.153, 1.543, 0.695], [6.61, 0.801, 6.98], [8.692, 9.739, 9.998], [9.603, 7.545, 3.976], [4.475, 7.758, 5.103], [1.603, 6.692, 6.51], [2.872, 6.453, 10.0], [9.448, 7.746, 7.189], [4.739, 0.701, 4.384], [6.354, 4.622, 7.803], [4.017, 6.141, 2.032]], "Zr": [[7.416, 5.267, 4.88], [1.566, 0.101, 10.148], [4.029, 9.285, 2.116], [1.112, 8.051, 1.555], [9.788, 4.251, 7.815], [3.91, 4.12, 5.012], [0.563, 5.073, 3.349], [1.114, 2.193, 5.08], [3.058, 10.242, 6.828], [5.84, 8.295, 8.561], [10.208, 0.102, 2.001], [7.522, 2.524, 10.047], [9.803, 5.987, 0.082], [0.906, 3.254, 0.092], [0.989, 9.808, 4.573], [10.192, 0.998, 7.669], [7.463, 7.834, 1.223], [3.04, 3.057, 8.498]]}}, "structure_relaxed_by_dft": {"cubic_cell_side_angstrom": 10.836, "positions_angstrom": {"O": [[4.218, 7.682, 9.444], [0.594, 9.679, 0.603], [8.012, 8.039, 3.165], [9.24, 2.458, 8.673], [0.946, 0.225, 6.402], [8.493, 0.493, 6.838], [8.828, 1.409, 2.72], [10.484, 3.213, 3.866], [3.716, 1.519, 9.622], [10.355, 10.448, 9.217], [2.754, 2.659, 1.092], [4.62, 4.285, 8.449], [6.836, 8.794, 10.293], [4.184, 5.502, 0.24], [4.779, 0.448, 2.343], [1.181, 1.969, 9.154], [10.724, 2.69, 6.569], [3.363, 6.148, 5.631], [3.044, 7.789, 0.85], [9.383, 6.277, 8.342], [4.581, 8.664, 6.811], [2.385, 10.026, 8.617], [4.72, 4.969, 3.268], [7.99, 5.977, 0.981], [8.102, 4.443, 6.607], [0.399, 0.706, 3.745], [2.785, 0.396, 4.816], [4.388, 2.472, 4.02], [6.5, 2.418, 7.952], [0.47, 7.951, 7.424], [8.576, 6.927, 5.671], [2.369, 8.615, 5.691], [10.49, 4.42, 9.755], [5.737, 4.362, 5.907], [8.637, 9.914, 1.095], [8.515, 3.168, 0.763], [2.792, 2.954, 6.48], [5.466, 7.665, 1.714], [10.426, 6.775, 2.114], [6.535, 0.837, 5.017], [4.803, 9.504, 4.165], [10.627, 4.27, 1.541], [1.994, 3.904, 4.241], [5.791, 2.324, 0.307], [0.291, 1.397, 0.739], [9.275, 5.493, 3.837], [7.833, 0.546, 9.824], [6.372, 6.508, 7.775], [7.407, 3.75, 3.532], [7.574, 4.441, 9.238], [0.706, 6.828, 4.538], [8.318, 8.849, 8.158], [10.547, 9.084, 3.016], [2.145, 5.735, 2.168], [3.615, 7.506, 3.383], [2.502, 6.377, 8.108], [6.108, 10.274, 8.075], [2.158, 9.393, 2.841], [4.589, 0.73, 6.463], [10.037, 8.851, 5.415], [6.035, 6.864, 4.859], [3.27, 10.568, 0.527], [0.448, 5.257, 6.667], [9.266, 7.896, 10.614], [2.274, 4.401, 9.791], [1.021, 6.78, 10.611]], "Ta": [[8.941, 3.24, 2.615], [4.155, 1.532, 0.694], [6.62, 0.818, 6.975], [8.668, 9.734, 9.99], [9.593, 7.527, 3.966], [4.468, 7.76, 5.101], [1.601, 6.7, 6.491], [2.862, 6.429, 9.999], [9.439, 7.741, 7.179], [4.75, 0.704, 4.374], [6.347, 4.628, 7.804], [4.031, 6.133, 2.028]], "Zr": [[7.397, 5.261, 4.872], [1.564, 0.089, 10.142], [4.022, 9.271, 2.104], [1.103, 8.026, 1.558], [9.778, 4.25, 7.795], [3.908, 4.119, 5.01], [0.568, 5.07, 3.347], [1.125, 2.186, 5.065], [3.057, 10.249, 6.822], [5.826, 8.304, 8.552], [10.193, 0.108, 2.005], [7.52, 2.537, 10.04], [9.773, 5.978, 0.043], [0.89, 3.249, 0.089], [0.991, 9.782, 4.568], [10.205, 1.003, 7.669], [7.457, 7.83, 1.221], [3.042, 3.039, 8.49]]}}, "run_times": ["melt and quench on the learned potential PET-MAD-S 1.6 (with VASP's single points, to correct its pressure), 6 runs (96 to 99 atoms): 2,937 to 3,166 s each on 4 vCPUs (Intel Xeon).", "r²SCAN+rVV10 relaxation in VASP, 6 runs (96 to 99 atoms): 292 to 1,304 s each on 16 vCPUs (AMD EPYC, Intel Xeon).", "r²SCAN response to a field in VASP, 4 runs (96 to 99 atoms): 1,890 to 2,385 s each on 16 vCPUs (AMD EPYC, Intel Xeon).", "r²SCAN+rVV10 force constants in VASP, 4 runs (96 to 99 atoms): 435 to 702 s each on 16 vCPUs (AMD EPYC, Intel Xeon).", "r²SCAN+rVV10 elastic constants in VASP, 6 runs (96 to 99 atoms): 502 to 1,195 s each on 16 vCPUs (AMD EPYC, Intel Xeon).", "HSE06 levels in VASP, 4 runs (96 to 99 atoms): 176 to 360 s each on 16 vCPUs (AMD EPYC, Intel Xeon).", "r²SCAN optical spectrum in VASP, 4 runs (96 to 99 atoms): 463 to 715 s each on 16 vCPUs (AMD EPYC, Intel Xeon)."]}